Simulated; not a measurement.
{"formula": "AuScS2", "space_group": "P2/c", "property": "relaxed structure and formation energy", "method": {"name": "r²SCAN", "program": "our DFT code", "known_error": "On compounds other than oxides and halides in our tests, it missed measured formation enthalpies by 0.06 eV per atom and volumes by 1.6% on average. Its competing phases and elements may have used any of our builds. Put on one zero, their energies agreed within 0.13 meV per atom in nine of ten, but about one magnetic run in fifty ended in another state."}, "notes": ["A learned potential took the relaxation's first steps, and DFT finished it. No distortion of lower symmetry was looked for, except any that an order of spins or orbitals brings, so the crystal may be unstable against one.", "The values with spin–orbit coupling rest on a further run, with no atom moved. All the others leave it out. In our tests on six compounds, our DFT code and VASP differed by 0.01 eV per atom on average in the coupling's effect on the formation energy.", "The hull is built from a list of measured and predicted phases of these elements, in the same method. Most of those were relaxed by a learned potential and then loosely by DFT, which in a few left the potential's cell as it was.", "In our tests the cohesive energies of 22 transition metals missed by 0.4 eV per atom on average, and a compound carries its elements' errors in proportion.", "The formation energy is relative to fcc Au, hcp Sc (ferromagnetic in r²SCAN, unlike the real metal; the moments lower that metal by about 40 meV per Sc atom) and orthorhombic S₈.", "The gap in r²SCAN is typically 20 to 30% too narrow, by our tests."], "structure": {"cell": {"a": 7.023, "b": 3.821, "c": 6.576, "beta": 100.47}, "sites": [["Au", "2a", 0, 0, 0], ["Sc", "2f", 0.5, 0.2351, 0.25], ["S", "4g", 0.3027, 0.2557, 0.5443]], "relaxed_in": "r²SCAN", "before_relaxation": {"source": "a calculated one from the Alexandria database", "space_group": "P2/c", "cell": {"a": 7.048, "b": 3.846, "c": 6.624, "beta": 100.79}, "sites": [["Au", "2a", 0, 0, 0], ["Sc", "2f", 0.5, 0.2314, 0.25], ["S", "4g", 0.3042, 0.2579, 0.5431]]}}, "values": {"formation_energy_eV_per_atom": -1.369, "energy_above_hull_meV_per_atom": 47, "cohesive_energy_eV_per_atom": 4.71, "band_gap_eV": 1.17, "gap_is_direct": false, "least_direct_gap_eV": 1.74, "density_g_per_cm3": 5.86, "volume_Å3_per_atom": 21.69, "magnetic_order": "none", "formation_energy_with_spin_orbit_eV_per_atom": -1.357, "band_gap_with_spin_orbit_eV": 1.07, "least_direct_gap_with_spin_orbit_eV": 1.59, "dimensions_of_bonding": 3, "is_polar": false, "nearest_neighbours_Å": {"Au–S": 2.31, "Sc–S": 2.57}, "neighbours": {"Au": "2 S at 2.31 Å (180° apart)", "Sc": "6 S (2 at 2.57, 2 at 2.58 and 2 at 2.62 Å) [ScS₆ octahedron, angles 84 to 96°]", "S": "1 Au at 2.31 Å and 3 Sc (1 at 2.57, 1 at 2.58 and 1 at 2.62 Å)"}, "shortest_distances_of_other_pairs_Å": {"Au–Au": 3.29, "Au–Sc": 3.71, "Sc–Sc": 3.75}, "lowest_mixture_of_other_formulas": [{"formula": "Sc2S3", "space_group": "Fddd", "share_of_atoms": 0.625, "formation_energy_eV_per_atom": -2.197, "structure_is_from": "the Materials Project"}, {"formula": "Au2S", "space_group": "Pn-3m", "share_of_atoms": 0.375, "formation_energy_eV_per_atom": -0.112, "structure_is_from": "the Materials Project"}], "energy_above_that_mixture_meV_per_atom": 47}, "notes_on_the_results": {"notes": ["Through its 6 S, Sc shares edges with 6 Sc. That count leaves out Au.", "Another structure of this formula, one built by analogy with a form of AgScS₂, in space group R3m, lies 115 meV per atom above the crystal.", "No moments survive from a start with parallel spins.", "The band gap is indirect, from the zone-boundary point k = (0.5, 0, 0) to a point near k = (0.45, 0.48, −0.54). The least direct gap lies at a point near k = (0.54, 0.49, −0.41). Here k is in the reciprocal axes of the conventional cell."]}, "run_times": {"relaxation_and_ground_state": ["The learned potential PET-MAD, first guess at the structure, which DFT may not use (8 atoms): 13 s on 4 vCPUs (AMD EPYC).", "Our DFT code, r²SCAN single point, 3 runs (8 atoms): from 8 s (36 k-points) to 24 s (210 k-points) on 4 vCPUs (Intel Xeon), summing to 50 s.", "Our DFT code, r²SCAN relaxation (8 atoms, 54 k-points, 5 steps): 16 s on 4 vCPUs (Intel Xeon).", "Our DFT code, r²SCAN single point with band energies, 4 runs (8 atoms, 54 k-points): from 8 s (bands at 15 k-points) to 25 s (bands at 126 k-points) on 4 vCPUs (Intel Xeon), summing to 74 s.", "Our DFT code, r²SCAN+SOC single point with band energies (8 atoms, 36 k-points, bands at 14 k-points): 8 s on 16 vCPUs (Intel Xeon).", "Together these used 12 vCPU-minutes."]}}